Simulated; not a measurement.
{"series": "Films of MgAu (space group Pm-3m) with diffuse faces", "what_changes": "the face and the current's direction", "about": "These values are gathered from the members' own records, and the series may have further members that aren't given here. A pair of members is compared in the methods that have both. The methods disagree on it if two put it in opposite orders, each by more than any stated margin, and it's otherwise too close to tell if one is within that margin. Signs are counted likewise. A percentage is null where the mean size is within the margin. Agreement between methods doesn't show that they're right.", "quantities": [{"quantity": "the resistivity at 10 nm and 295 K, in µΩ cm", "methods_and_checks": ["Plane-wave PAW DFT, on perfect crystals, each at its functional's own 0 K lattice. Each film or square line is a flawless single crystal at 295 K, with the bulk's bands, and with walls that are assumed to scatter every electron diffusely. Grain boundaries, liners, surface states and confinement are left out, so the narrowest widths only show that model's limit. It's solved in the relaxation-time approximation, in which each state takes the transport time of the nearest patch of the Fermi surface in the bulk's full Boltzmann solution for scattering by phonons. A mean is over 192 evenly spread orientations, as for long grains in series. This model passed its lab check on elemental metals' films. With diffuse faces the main method differed from 16 measured rises in resistivity of thin single-crystal films, of 6 elemental metals and nearly all from one laboratory, by 39% on average (12 too low), where our limit for passing is 50%, and gave about half of the one magnet's. It differed from 12 less certain values by a factor of 1.5 on average. An earlier study of this model missed a stricter limit on more films. Lines are unchecked. No compound has a firm check. The indices count a conventional cell whose a, b and c are 3.27, 3.27 and 3.27 Å."], "members": [{"member": "(001), with the current along [100]", "r²SCAN": 9.78, "PBEsol": 9.7, "RPBE": 10.2, "r²SCAN with spin–orbit coupling": 11.2}, {"member": "(001), with the current at right angles to [100]", "r²SCAN": 9.78, "PBEsol": 9.7, "RPBE": 10.2, "r²SCAN with spin–orbit coupling": 11.2}, {"member": "(110), with the current along [001]", "r²SCAN": 8.81, "PBEsol": 8.68, "RPBE": 9.22, "r²SCAN with spin–orbit coupling": 10.3}, {"member": "(110), with the current at right angles to [001]", "r²SCAN": 10.7, "PBEsol": 10.4, "RPBE": 11.3, "r²SCAN with spin–orbit coupling": 12.2}, {"member": "(111), with the current along [10-1]", "r²SCAN": 10.8, "PBEsol": 10.6, "RPBE": 11.3, "r²SCAN with spin–orbit coupling": 12.2}, {"member": "(111), with the current at right angles to [10-1]", "r²SCAN": 10.8, "PBEsol": 10.6, "RPBE": 11.3, "r²SCAN with spin–orbit coupling": 12.2}], "agreement": {"margin": 0.1, "all methods": {"on_each_member's_sign": {"agree": 6, "disagree": 0}, "on_each_pair's_order": {"agree": 11, "disagree": 0, "too_close_to_tell": 4}}, "PBEsol against r²SCAN": {"on_each_member's_sign": {"agree": 6, "disagree": 0}, "on_each_pair's_order": {"agree": 11, "disagree": 0, "too_close_to_tell": 4}, "mean_difference": -0.165, "mean_absolute_difference_as_percent_of_the_mean_size": 1.6, "mean_absolute_difference_in_changes_between_members_as_percent_of_their_mean_size": 11.0}, "RPBE against r²SCAN": {"on_each_member's_sign": {"agree": 6, "disagree": 0}, "on_each_pair's_order": {"agree": 11, "disagree": 0, "too_close_to_tell": 4}, "mean_difference": 0.475, "mean_absolute_difference_as_percent_of_the_mean_size": 4.7, "mean_absolute_difference_in_changes_between_members_as_percent_of_their_mean_size": 9.1}, "r²SCAN with spin–orbit coupling against r²SCAN": {"on_each_member's_sign": {"agree": 6, "disagree": 0}, "on_each_pair's_order": {"agree": 11, "disagree": 0, "too_close_to_tell": 4}, "mean_difference": 1.44, "mean_absolute_difference_as_percent_of_the_mean_size": 14.2, "mean_absolute_difference_in_changes_between_members_as_percent_of_their_mean_size": 5.5}}}]}